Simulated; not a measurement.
{"film": "amorphous In–Ga–Zn oxide (In:Ga:Zn = 5:1:6)", "defect": "one added H", "method": "Plane-wave PAW DFT in VASP 6.6.1, with the potentials In_d, Ga_d_GW, Zn, O and H, at 450 eV, in a periodic amorphous cell of about 72 metal atoms, made self-consistent at the one k-point (¼, ¼, ¼). Each run begins with a rough one in PBEsol, which in a charged cell gives a BRMIX warning, as it starts from neutral atoms. Every run is a single point at a structure that r²SCAN relaxed in our DFT code, in a cell that a learned potential had quenched. A defect's structure is a minimum from a search about one site. It needn't be the lowest there, nor its charge the stable one. The cell has one defect for about 100 O, and a uniform background cancels any charge. Its O are matched to the perfect film's by the least movement, which also names any vacant site, and a distance from the defect is from the nearest of that site and its H. r²SCAN and LAK are meta-GGAs, and HSE06 is a screened hybrid. A shift is a core electron's binding energy, as XPS sees it, less its element's mean in the perfect cell. An initial-state shift has no hole, and is that of the depth of r²SCAN's 1s level, for the metals too. A shift with the hole comes from the cost in total energy of taking an electron from one atom's O 1s, In 3d, Ga 2p or Zn 2p shell and out of the cell, while the valence electrons relax, without spin, and the atoms and the other core electrons are held. That cost less the 1s level's depth is set against its mean over eight O, or two atoms of that metal, drawn at random from the perfect cell, and the difference is added to the initial-state shift. A defect's cell is aligned with the perfect one on the levels of the half of the atoms that lie furthest from the defect. The atoms described are any hydroxyl's O, the nearest metal to any H on metal and, where electrons are trapped, the nearby metal or pair of metals whose spheres gain most s electrons in r²SCAN. Beside an H, those must also match the metals that hold the electrons in our DFT code. If that leaves no O or no metal, the most changed one is added, which is that within 4 Å whose 1s level the defect moves most, up or down. In, Ga and Zn count as bonded to O within 2.65, 2.35 and 2.5 Å, and to H within 2.45, 2.2 and 2.25, and H to O within 1.3.", "film's_making": "The film is modelled by 7 cubic, periodic and stoichiometric cells of 162 atoms, with no surface and no hydrogen of their own. A learned potential cooled each from a melt, at 10 K/ps from 1,900 to 700 K, at no pressure. 1 more of this film's cells was dropped for beginning to crystallise. r²SCAN relaxed the cells to zero pressure, though a cube keeps a shear stress of about 1 GPa, and aged them: it put a vacancy (neutral, and +2) or a proton at each O, or a hydride beside each metal atom, relaxed, undid that and relaxed again, and kept any form that was over 0.04 eV lower with no O–O or metal–metal bond. A wider search can still find lower ones. A sputtered or ALD film isn't made so, and its structure may differ.", "known_errors": "An initial-state shift can have the wrong sign beside a defect: in our first 450 or so defects, r²SCAN's hole added 0.4 to 1.0 eV at a hydroxyl, and took 0.3 to 1.0 eV from a metal with trapped electrons, 0.2 ± 0.1 from a hydride's metal and 0.1 ± 0.2 from an O beside a vacancy. Beside a charged defect that was alone, with no free carriers, the shifts would be roughly 0.2 eV higher for each positive charge and lower for each negative one, which can be 100% of them, and that isn't added. The few drawn atoms leave the zero of the shifts with a hole unsure by about 0.04 eV, or 8% of a shift of 0.5 eV. In five defects' cells, a cutoff of 600 eV or four k-points moved r²SCAN's shifts by at most 0.01 eV, or 2% of their mean size. Between gases, such shifts were within about 5% of those of PySCF with all electrons, though each metal had only two or three gases. No larger cell was tried, and no second code has repeated a film.", "lab_check": "Against hydroxyls' measured O 1s shifts in eight crystalline hydroxides and oxyhydroxides, r²SCAN's were 14% (0.16 eV) off on average, mostly too small, which passes our bar of 25%. LAK's and HSE06's were 12% off. In amorphous InGaZnO₄, ZnGa₂O₄ and ZnAl₂O₄, seven separations of O 1s from a metal's line, less the same in that metal's own oxide, were 92% (0.23 eV) off in r²SCAN, which misses that bar, though the sources themselves scatter by 0.1 to 0.3 eV. The shifts of metal–metal bonds in GaSe and InSe had the right sign and were 33% too small, but are too few for a test. No shift at a vacancy or a hydride was checked.", "series": "XPS shifts: added H atoms in amorphous In–Ga–Zn oxide (In:Ga:Zn = 5:1:6)", "cell": {"name": "cell 5, site 156", "atoms_with_no_defect": "In30 Ga6 Zn36 O90", "side_Å": 12.78, "film's_density_g/cm³": 6.14}, "charge": "−1", "hydrogen_is": "H on metal", "atoms_within_4_Å_of_the_defect_or_described_below,_by_their_numbers_in_this_cell,_xyz_in_Å": "H 162: 0.00 0.00 0.00; Zn 71: 1.56 0.38 0.54; Zn 59: -1.45 -0.97 0.82; In 13: 0.23 -1.15 -1.95; Zn 41: -1.18 1.95 1.11; O 99: -1.69 -1.62 -1.00; O 126: -2.48 0.74 0.27; O 156: 1.57 -1.22 1.72; O 108: 2.01 -0.07 -1.79; O 75: 0.81 2.17 1.40; O 85: -0.91 0.32 -2.88; Zn 61: 0.88 -2.88 0.83; In 20: -2.58 0.40 -1.73; O 100: -1.32 -0.94 2.72; O 93: 1.51 -2.64 -1.01; Zn 45: 0.58 -0.89 3.35; O 113: 3.45 0.98 0.65; O 94: -0.91 -3.28 1.36; In 18: 3.42 -1.62 -1.21", "about_this_form": ["This form came from a search for H on metal, which usually isn't the lowest at this charge: in r²SCAN a hydroxyl beside a metal–metal bond is often lower.", "The film doesn't go back once this defect is undone, so its changes include a lasting rearrangement."], "atoms": [{"line": "O 1s of atom 85", "is": "the most changed O within 4 Å", "neighbours_(and_how_many_O_each_metal_has)": "In at 2.03 Å (5 O), In at 2.05 Å (5 O), In at 2.08 Å (5 O)", "from_the_defect_Å": 3.04, "in_the_perfect_film": "In at 2.01 Å (5 O), In at 2.06 Å (5 O), In at 2.07 Å (6 O)", "moved_from_there_Å": 0.29, "initial-state_shift_in_r²SCAN_eV": -0.22, "of_which_the_change_from_the_perfect_film_eV": 0.43, "shift_with_the_hole_eV": {"r²SCAN": -0.1, "LAK": -0.08, "HSE06": -0.09}}, {"line": "Zn 2p of atom 71", "is": "the nearest metal to an H on metal", "neighbours": "O at 1.99, 1.99, 2.12 and 2.41 Å; H at 1.69 Å; nearest metal In at 2.97 Å", "from_the_defect_Å": 1.69, "in_the_perfect_film": "O at 2.01, 2.06, 2.13, 2.14 and 2.19 Å; nearest metal Zn at 2.97 Å", "moved_from_there_Å": 0.22, "initial-state_shift_in_r²SCAN_eV": 0.44, "of_which_the_change_from_the_perfect_film_eV": 0.47, "shift_with_the_hole_eV": {"r²SCAN": 0.09, "LAK": 0.09, "HSE06": 0.09}}], "other_atoms_within_4_Å": {"columns": "the atom (and its neighbours), its distance from the defect in Å, its initial-state shift in r²SCAN, and the change in that from the perfect film, in eV", "rows": ["Zn 59 (4 O and 1 H, was 5 O) 1.93 0.67 0.60", "In 13 (5 O and 1 H, was 5 O) 2.27 -0.04 0.12", "Zn 41 (4 O) 2.53 0.23 0.08", "O 99 (In3Zn) 2.54 0.04 0.41", "O 126 (In2Zn2, was InZn3) 2.60 -0.08 0.18", "O 156 (Zn4) 2.63 -0.29 -0.16", "O 108 (In3Zn) 2.69 -0.02 -0.33", "O 75 (In2Zn2) 2.70 0.01 0.17", "Zn 61 (4 O) 3.12 -0.15 -0.07", "In 20 (5 O, was 6 O) 3.14 -0.22 -0.12", "O 100 (InZn3) 3.17 0.02 -0.10", "O 93 (In2Zn2) 3.21 0.10 0.07", "Zn 45 (4 O) 3.51 -0.50 -0.13", "O 113 (In2Zn2) 3.65 0.09 0.17", "O 94 (In2Zn2) 3.67 0.07 -0.01", "In 18 (6 O) 3.97 0.20 -0.24"]}, "initial-state_shifts_in_r²SCAN_of_the_cell's_90_O": {"mean_change_from_the_perfect_film_of_the_10_within_4_Å_eV": 0.08, "greatest_eV": {"here": 0.97, "at_the_same_sites_in_the_perfect_film": 0.98}, "number_over_+0.8_eV": {"here": 2, "at_the_same_sites_in_the_perfect_film": 3}}, "rough_addition_to_the_shifts_beside_the_defect_if_it_were_alone,_with_no_background_or_free_carriers,_as_a_point_charge_in_the_film's_calculated_static_permittivity_eV": -0.19, "mean_seconds_for_one_hole_on_16_vCPUs,_with_the_last_two_starting_from_r²SCAN's_orbitals": {"the start in PBEsol": 261, "r²SCAN": 486, "LAK": 665, "HSE06": 2476}, "run_times": ["r²SCAN ground state, with core levels and field gradients, in VASP, 2 runs (162 to 163 atoms): 504 to 678 s each on 16 vCPUs (Intel Xeon).", "single points with a core hole in r²SCAN, then LAK, then HSE06, in VASP, 2 runs (163 atoms): 3,399 to 4,379 s each on 16 vCPUs (Intel Xeon).", "LAK ground state, with core levels and field gradients, in VASP (163 atoms): 620 s on 16 vCPUs (Intel Xeon).", "HSE06 ground state, with core levels and field gradients, in VASP (163 atoms): 2,697 s on 16 vCPUs (Intel Xeon)."]}